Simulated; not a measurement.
{"formula": "ScZrAu", "space_group": "Cmcm", "property": "plasma frequency and Fermi velocity", "method": {"name": "r²SCAN", "program": "The DFT code and BoltzTraP2 26.3.1", "known_error": "In our tests on 28 metals, its plasma frequencies missed the measured ones by 13% in the median and were mostly too high, most of all in the magnets Fe and FeSn, at 1.7 and 2.6 times the measured."}, "notes": ["BoltzTraP2 interpolated the bands from 2610 irreducible k-points. The sums over the Fermi surface are at 300 K, without spin–orbit coupling. The plasma frequency is Drude's, unscreened. All electrons are taken to have one mean free path λ, which isn't calculated. Correlations that make electrons heavier are left out.", "These are the figures of the magnetic order that is given, and can change much with that order."], "caution": "The crystal's structure or ground state is in some doubt; see the notes after the results.", "values": {"plasma_frequency_eV": 3.09, "rms_fermi_velocity_1e5_m_per_s": 3.13, "resistivity_times_mean_free_path_1e-16_ohm_m2": 17.7, "lowest_plasma_frequency_eV": 2.5, "highest_plasma_frequency_eV": 3.55, "resistivity_times_mean_free_path_along_best_axis_1e-16_ohm_m2": 15.0, "resistivity_times_mean_free_path_along_worst_axis_1e-16_ohm_m2": 26.2}, "structure": {"cell": {"a": 3.433, "b": 15.327, "c": 4.756}, "sites": [["Sc", "4c", 0, 0.0783, 0.25], ["Zr", "4c", 0, 0.7641, 0.25], ["Au", "4c", 0, 0.414, 0.25]], "relaxed_in": "r²SCAN", "starting_structure": "a calculated one from the Alexandria database"}, "ground_state": {"method": "r²SCAN", "program": "dft", "energy_above_hull_meV_per_atom": 97, "magnetic_order": "antiferromagnetic", "kind_of_order_is_decided_in_this_method": false}, "notes_on_the_results": {"notes": ["The plasma frequency is 3.55 eV along a, 3.14 along c and 2.50 along b, with a root mean square of 3.09. On their own k-mesh, these sums have 0.78 states per eV and atom at the Fermi level.", "The resistivity times λ is 15.0 × 10⁻¹⁶ Ω m² along a, 15.4 along c and 26.2 along b, with a harmonic mean of 17.7.", "The remaining notes are on the crystal's structure and ground state.", "The magnetic order is undecided, since the lowest states are too close to rank with confidence. DFT often gives a metal weak moments that the real one lacks, so this one's may not be real."]}, "run_times": {"this_property": ["r²SCAN single point with band energies, 14 runs (12 atoms, 432 k-points, spin-polarised): from 25 s (bands at 154 k-points) to 99 s (bands at 490 k-points) on 16 vCPUs, summing to 13 min.", "BoltzTraP2, band interpolation and Boltzmann transport, 5 runs (12 atoms): from 6 s (24 bands, 68 irreducible k-points) to 63 s (26 bands, 2,610 irreducible k-points) on 4 vCPUs (AMD EPYC), summing to 92 s.", "Together these used 3.7 vCPU-hours."]}}